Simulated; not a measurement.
{"formula": "WCr4Ir", "space_group": "F-43m", "property": "altermagnetism and spin splitting", "method": {"name": "r²SCAN", "program": "The DFT code and BoltzTraP2 26.3.1", "known_error": "Its classing of a given order agreed with a second analysis for all 137 antiferromagnets in our tests, and r²SCAN overstated the largest splitting by 40% in the one metal that we set against photoemission (Yang et al., arXiv:2405.12575)."}, "notes": ["The remaining notes are on the crystal's structure and ground state.", "r²SCAN puts the magnetic metals Cr, Fe and Co too low in energy beside many of their compounds, so one that has been made can seem unstable, most of all where that element is among its competing phases."], "caution": "The crystal's structure or ground state is in some doubt; see the notes after the results.", "values": {"is_altermagnet": true, "largest_spin_moment_within_a_sphere_μB": 0.3, "wave_type": "d", "mean_splitting_in_the_top_1_eV_of_filled_states_eV": 0.055, "mean_splitting_in_the_bottom_1_eV_of_empty_states_eV": 0.089, "largest_splitting_in_those_filled_states_eV": 0.41, "largest_spin_polarisation_of_a_current_percent": 15, "is_clearly_below_other_sorts_of_order": false, "best_other_order_less_best_altermagnet_meV_per_magnetic_atom": 0.8}, "structure": {"cell": {"a": 6.694}, "sites": [["W", "4a", 0, 0, 0], ["Cr", "16e", 0.6265, 0.6265, 0.6265], ["Ir", "4c", 0.25, 0.25, 0.25]], "relaxed_in": "r²SCAN", "starting_structure": "a calculated one from the Alexandria database"}, "ground_state": {"method": "r²SCAN", "program": "dft", "energy_above_hull_meV_per_atom": 259, "magnetic_order": "antiferromagnetic", "kind_of_order_is_decided_in_this_method": false}, "notes_on_the_results": {"notes": ["In the calculated order, spins are opposed in 2/3 of the Cr–Cr pairs at 2.34 Å and in 2/3 at 2.40 Å. The real crystal's pattern can be another.", "It is an altermagnet, of d-wave type. No translation or inversion takes one spin's atoms to the other's, but a fourfold rotoinversion does. So the two spins' bands are split, with a sign that changes across two surfaces through Γ. Of the orders that were searched, the best that isn't an altermagnet lies within 4 meV per Cr of it, which is too close to rank. An order that alternates from cell to cell is no altermagnet. For each of the 3 distinct ways to double the cell, the one that is most like this order was also run, with no atom moved from this order's own relaxed structure. The lowest of those, which alternates across the (100) planes, lies within 4 meV per Cr of it, which is too close to rank. Its moments died away in that run. Of the others, 1 couldn't be compared, since it turned into an altermagnet as the electrons converged. One more start in a doubled cell had only some of the spins alternate. Its cell and atoms were relaxed, after which its last run ends as an altermagnet, and isn't counted. The energy that is given for the best other order counts the lowest of the doubled cells too.", "The splittings leave out spin–orbit coupling, and are between each band and the same band of the other spin at its k-point. A mean splitting is over a mesh of 1,009 k-points that is skewed to keep off the planes where symmetry allows no splitting. The largest splitting found in the top 1 eV of the filled states is 0.41 eV, between −0.24 and +0.17 eV from the Fermi level, at L. Bands are paired in order of energy, which understates a splitting where they cross. By BoltzTraP2, at 300 K and with one relaxation time for both spins, a current is polarised by up to 15%, one way along [0 1 1] and the other way along [0 1 −1].", "The remaining notes are on the crystal's structure and ground state.", "The magnetic order is undecided, since the lowest states are too close to rank with confidence. DFT often gives a metal weak moments that the real one lacks, so this one's may not be real.", "In its magnetic order, a distortion strains the crystal by up to 0.3%, which is averaged out in the structure that is given."]}, "run_times": {"this_property": ["r²SCAN single point with band energies (6 atoms, 1,152 k-points, bands at 504 k-points, spin-polarised): 37 s on 16 vCPUs (AMD EPYC).", "BoltzTraP2, band interpolation and Boltzmann transport for one spin (6 atoms, 7 bands, 428 irreducible k-points): 3 s on 16 vCPUs (Intel Xeon).", "r²SCAN single point, 5 runs (spin-polarised): from 31 s (6 atoms, 8×8×8 k-mesh) to 77 s (12 atoms, 256 k-points) on 4 vCPUs (Intel Xeon), summing to 4.9 min.", "r²SCAN single point (12 atoms, 256 k-points, spin-polarised): 48 s on 16 vCPUs (AMD EPYC).", "r²SCAN relaxation (12 atoms, 256 k-points, spin-polarised, 4 steps): 2.5 min on 16 vCPUs (Intel Xeon).", "r²SCAN single point (12 atoms, 256 k-points, spin-polarised): 93 s on 4 vCPUs (Intel Xeon).", "Together these used 89 vCPU-minutes."]}}